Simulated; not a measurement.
{"formula": "BiPO4", "space_group": "P2_1/m", "property": "surface energy and band edges", "of": {"face": "(1 0 1)", "termination": "O, with O at 0.37 Å and BiP at 1.08 Å beneath it as cut"}, "method": {"name": "r²SCAN on a slab, with HSE06 for the band edges that are marked so", "program": "dft", "known_error": "In our tests on ten faces, ionisation energies were on average 0.4 eV off in HSE06 and 0.8 in r²SCAN, and up to 1.1 and 1.7 too low (MgO), and seven faces' affinities 0.3 and 0.4 eV off on average, and up to 0.9 and 1.2; the surface energy is untested."}, "notes": ["The band edges are the crystal's own, and leave out the face's states in the gap.", "The cut isn't flat, but goes round some atoms.", "The slab is bare and stoichiometric. A learned potential (PET-OMat) chose its cut and starting positions, from which r²SCAN relaxed it, with its middle held. A reconstruction may have been missed.", "The remaining notes are on the crystal's structure and ground state.", "With spin–orbit coupling a gap in r²SCAN is usually too narrow, so it needn't be nearer the real one than the gap without."], "structure": {"cell": {"a": 4.729, "b": 7.104, "c": 4.883, "beta": 96.69}, "sites": [["Bi", "2e", 0.1628, 0.25, 0.1396], ["P", "2e", 0.6934, 0.25, 0.6258], ["O", "2e", 0.3676, 0.25, 0.6048], ["O", "2e", 0.764, 0.25, 0.3238], ["O", "4f", 0.174, 0.5801, 0.2095]], "relaxed_in": "r²SCAN", "starting_structure": "a measured one from the Crystallography Open Database", "slab": {"atoms": 72, "thickness_A": 19.2, "surface_cell": {"a": 7.18, "b": 7.1, "gamma": 90.0}}}, "values": {"surface_energy_J_per_m2": 0.53, "ionisation_energy_eV": 7.69, "electron_affinity_eV": 3.15, "ionisation_energy_hse06_eV": 8.24, "electron_affinity_hse06_eV": 2.95, "gap_at_face_eV": 3.67, "filled_surface_states_above_valence_top_eV": 0.5, "empty_surface_states_below_conduction_bottom_eV": 0.36, "tensile_surface_stress_averaged_over_directions_N_per_m": 1.1, "outer_atoms_move_out_from_slab_middle_A": {"O": -0.32}}, "ground_state": {"method": "r²SCAN", "program": "dft", "energy_above_hull_meV_per_atom": 0, "magnetic_order": "none"}, "notes_on_the_results": {"notes": ["The cut breaks 11.8 Bi–O (2.36 to 2.50 Å) bonds per nm², besides 3.9 Bi–O (2.88 Å) contacts, for the two new faces together.", "The values leave out spin–orbit coupling, which takes the crystal's gap from 4.54 to 3.89 eV, and can move both band edges.", "The remaining notes are on the crystal's structure and ground state.", "Without spin–orbit coupling, a wide gap in r²SCAN of an oxide of Bi is typically within about 10% of the measured edge of absorption."]}, "run_times": {"this_property": ["The learned potential PET-OMat, first guess at the structure, which DFT may not use (12 atoms): 9 s on 4 vCPUs (AMD EPYC).", "The learned potential PET-OMat, screening and relaxations of candidate slabs, 3 runs (at most 128 atoms): from 2.0 min (1 face) to 8.7 min (13 faces) on 16 vCPUs, summing to 13 min.", "r²SCAN relaxation in a fixed cell, 5 runs (cell with vacuum): from 17 s (24 atoms, 16 k-points, 9 steps) to 36 s (72 atoms, 9 k-points, 7 steps) on 16 vCPUs (AMD EPYC), summing to 2.1 min.", "r²SCAN single point, 5 runs (cell with vacuum): from 10 s (24 atoms, 25 k-points) to 16 s (72 atoms, 9 k-points) on 16 vCPUs (AMD EPYC), summing to 65 s.", "r²SCAN single point, 5 runs: from 6 s (12 atoms, 72 k-points) to 27 s (48 atoms, 4 k-points, cell with vacuum) on 4 vCPUs (AMD EPYC), summing to 59 s.", "r²SCAN single point with band energies, 2 runs (cell with vacuum): 27 s (36 atoms, 25 k-points, bands at 38 k-points) and 36 s (72 atoms, 9 k-points, bands at 16 k-points) on 16 vCPUs (AMD EPYC).", "r²SCAN single point with band energies, 2 runs (12 atoms, bands at 1 k-point): 5 s (45 k-points) and 6 s (48 k-points) on 4 vCPUs (AMD EPYC).", "HSE06 single point with band energies (12 atoms, 45 k-points, bands at 8 k-points): 18 s on 16 vCPUs (AMD EPYC).", "HSE06 single point, 2 runs (cell with vacuum): 1.7 min (24 atoms, 9 k-points) and 8.5 min (48 atoms, 4 k-points) on 16 vCPUs (AMD EPYC).", "Together these used 7.5 vCPU-hours.", "These runs were for 3 cuts of its faces together."]}}